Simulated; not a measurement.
{"formula": "Ca3In3Al", "space_group": "C2/m", "property": "electric field gradients and quadrupole couplings", "method": {"name": "r²SCAN", "program": "dft", "known_error": "In our tests on 74 crystals, 83 quadrupole couplings of various elements lay typically 10% from the measured ones, and within 25% four times in five, though small ones can be far off."}, "notes": ["The gradients are for atoms at rest. Vzz is the tensor's principal value of largest size. A coupling is the size of eQVzz/h, for the isotope's tabulated quadrupole moment Q (Stone, IAEA, INDC(NDS)-0833, 2021). A site's number counts its element's sites in the structure's order.", "Spin–orbit coupling is left out, which can move the gradients at and beside In. In our tests it moved some heavy elements' by next to nothing, and Bi's in Bi₂Se₃ by over half."], "caution": "Some of these results are doubtful; see the notes after them.", "values": {"sites": {"Ca1": {"Vzz_1e21_V_per_m2": 1.31, "asymmetry": 0.05, "isotope": "43Ca", "quadrupole_coupling_size_MHz": 1.29, "highest_NQR_line_MHz": 0.276}, "Ca2": {"Vzz_1e21_V_per_m2": -1.07, "asymmetry": 0.92, "isotope": "43Ca", "quadrupole_coupling_size_MHz": 1.05, "highest_NQR_line_MHz": 0.205}, "Ca3": {"Vzz_1e21_V_per_m2": -0.91, "asymmetry": 0.75, "isotope": "43Ca", "quadrupole_coupling_size_MHz": 0.897, "highest_NQR_line_MHz": 0.181}, "In1": {"Vzz_1e21_V_per_m2": 8.97, "asymmetry": 0.2, "isotope": "115In", "quadrupole_coupling_size_MHz": 167, "highest_NQR_line_MHz": 27.8}, "In2": {"Vzz_1e21_V_per_m2": 7.04, "asymmetry": 0.68, "isotope": "115In", "quadrupole_coupling_size_MHz": 131, "highest_NQR_line_MHz": 21.1}, "In3": {"Vzz_1e21_V_per_m2": -4.16, "asymmetry": 0.96, "isotope": "115In", "quadrupole_coupling_size_MHz": 77.7, "highest_NQR_line_MHz": 11.9}, "Al": {"Vzz_1e21_V_per_m2": 1.16, "asymmetry": 0.02, "Vzz_axis": "towards a neighbouring In", "isotope": "27Al", "quadrupole_coupling_size_MHz": 4.13, "highest_NQR_line_MHz": 1.24}}}, "structure": {"cell": {"a": 11.631, "b": 4.594, "c": 15.821, "beta": 109.52}, "sites": [["Ca", "4i", 0.0287, 0, 0.3839], ["Ca", "4i", 0.1055, 0, 0.9217], ["Ca", "4i", 0.2424, 0, 0.2306], ["In", "4i", 0.3623, 0, 0.4601], ["In", "4i", 0.387, 0, 0.923], ["In", "4i", 0.4695, 0, 0.7652], ["Al", "4i", 0.265, 0, 0.6094]], "relaxed_in": "r²SCAN", "starting_structure": "a calculated one from the Alexandria database"}, "ground_state": {"method": "r²SCAN", "program": "dft", "energy_above_hull_meV_per_atom": 44, "magnetic_order": "none"}, "notes_on_the_results": {"notes": ["By Löwdin's projections, Al's p orbital along the axis of Vzz holds 0.74 electrons, and the two across it 0.79 each on average. These counts move charge from anions to cations, so they compare only between sites with like neighbours, and to about 0.03 electron. In our tests an imbalance of under 0.2 electron followed the gradient poorly.", "At Ca1, Ca2, Ca3, In1, In2 and In3, a coarser mesh of k-points may change the gradient by up to a quarter, or by 0.04 × 10²¹ V/m² where it is small.", "Where the asymmetry is near 1, Vzz's sign and axis say little."]}, "run_times": {"this_property": ["r²SCAN single point with electric field gradients, 2 runs (14 atoms): 15 s (288 k-points) and 20 s (540 k-points) on 16 vCPUs (AMD EPYC).", "r²SCAN single point (14 atoms, 288 k-points): 26 s on 16 vCPUs (AMD EPYC).", "Together these used 16 vCPU-minutes."]}}